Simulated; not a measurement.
{"film": "amorphous La₂Hf₂O₇", "guest": "In", "charge": "+3", "method": "Plane-wave PAW DFT in our DFT code, at Γ, in fixed periodic cells with one added atom of the guest. Many starts were proposed by a learned potential, and r²SCAN found every structure here, with a cutoff of 330 eV, coarse grids and a held total spin. Energies are single points at those structures, with a free spin and the program's search for lower electronic states, in r²SCAN, r²SCAN+rVV10 and PBEsol at 570 eV, and in HSE06 and DD-PBE0 at 510 eV. (The cutoffs are smooth, and the program's warnings quote their upper ends, 10% higher.) Another method may prefer another site, spin or path than r²SCAN's. DD-PBE0 is PBE0 with 1/ε∞ of exact exchange, here 0.24. A full shell with a wide gap was tested for a magnetic state only in r²SCAN. There is no spin–orbit coupling, and no thermal or zero-point term. A cell's highest filled and lowest empty Kohn–Sham levels are given where they lie at the guest, shifted for its images, which can put them outside the gap.", "cells": "The film is modelled by 6 periodic cells, with no surface, which were chosen from 8 for a low energy and a wide gap. First the learned potential PET-MAD-S 1.6 quenched them from the melt at a median rate of about 80 K/ps, with springs to keep hot anions from pairing. r²SCAN, in an earlier build of our DFT code, then aged each by keeping whichever of over 100 local disturbances lowered it, and r²SCAN+rVV10 relaxed it to zero stress. This record uses 2 of them.", "check_against_measurements": "This film and charge haven't been checked. In the method's main check, which it missed, singly charged ions' barriers in SiO₂ and As₂Se₃ were about a quarter too low. Six looser comparisons were from 56% too low to 31% too high, and four disputed or doubtful measurements were missed by factors of 2 to 9.", "known_errors": "Cells' barriers scatter by a median 21% of their mean. A missed chain leaves a barrier too high, and a missed site too low. Searched twice as hard from another seed, 11 barriers under 2.8 eV moved by a mean of 7% (37% at worst). Higher ones are usually too high: 11 moved by a mean of 12% (39% at worst), mostly downwards. The RPA, at r²SCAN's structures, differed from 113 full shells' barriers by a mean of 4%, and VASP's r²SCAN from 14 barriers by 1%. In cells four times as large, 9 barriers at charge +1 moved by a mean of 1.4%, and 3 other saddles weren't found again. Real films have rarer and deeper traps, and other defects, than a few small cells do.", "film_alone": {"atoms_in_a_cell": {"Hf": 20, "La": 20, "O": 70}, "density_g_per_cm3": 7.73, "r²SCAN_permittivity_at_Γ_as_a_median_of_three_cells": {"static": 21.91, "optical": 4.13}, "gap_at_Γ_eV": {"r²SCAN": 4.1, "r²SCAN+rVV10": 4.03, "PBEsol": 3.6, "HSE06": 5.19, "DD-PBE0": 5.84}}, "definitions": "A cell's barrier is the highest top on the lowest chain of hops found that takes the guest from its lowest site to a site at least 10 Å away, and counts from the lowest site. The search, in r²SCAN, pulled the guest from the low sites in many directions, ran elastic bands between some of them, converged the saddles that mattered, and relaxed to both sides of each. The other methods were run only at the first site and r²SCAN's one or two highest tops, so they can miss their own highest. It's that atom's own barrier, with no field and no other defect. The charge is the whole cell's, and the barrier has no correction for its images. The film's strain energy is that of its atoms as they stand, with the guest taken away, over the untouched film. Its lasting change compares the last site with the first, each emptied and relaxed. Two of the film's atoms count as bonded up to 0.33 Å over their covalent radii's sum, unless both are Si, Ge, B or P and they share two or more N, O or C neighbours. A bond is listed as broken or made only if their distance also changes by over 0.5 Å, and a metal's contacts with metals, Si or Ge aren't listed.", "this_charge's_mean_energy_over_the_stablest_at_mid-gap_eV": {"r²SCAN": 0.0, "HSE06": 0.0}, "mean_barrier_eV": {"r²SCAN": 3.01, "r²SCAN+rVV10": 3.02, "PBEsol": 2.72, "HSE06": 3.04, "DD-PBE0": 3.05}, "methods_spread_percent_of_r²SCAN's": 11, "methods_agree_on_the_cells'_order": true, "rates": {"about": "log₁₀ of the rate a second of such a move, from each method's mean barrier, with an assumed prefactor of 10¹³ a second, no field, and the film and the charge unchanged. An error of 0.2 eV is 1.5 powers of ten at 400 °C.", "100 °C": {"r²SCAN": -27.7, "r²SCAN+rVV10": -27.8, "PBEsol": -23.7, "HSE06": -28.1, "DD-PBE0": -28.2, "r²SCAN's_slowest_and_fastest_cells": [-36.2, -19.2]}, "400 °C": {"r²SCAN": -9.5, "r²SCAN+rVV10": -9.6, "PBEsol": -7.4, "HSE06": -9.8, "DD-PBE0": -9.8, "r²SCAN's_slowest_and_fastest_cells": [-14.3, -4.9]}}, "by_cell": {"cell 1": {"search": "7 paths that a learned potential proposed, 260 pulls and 16 bands met 101 sites and 23 converged saddles, in 9,756 force calls, of which the last 3,823 gained little or nothing.", "barrier_eV": {"r²SCAN": 2.39, "r²SCAN+rVV10": 2.39, "PBEsol": 2.09, "HSE06": 2.38, "DD-PBE0": 2.39}, "r²SCAN": {"lowest_site": {"film's_bonds_changed": {"broken": {"Hf–O": 1, "La–O": 4}, "made": {"La–O": 5}}, "neighbours_Å": "O 2.06, O 2.09, O 2.13, O 2.16, O 2.22", "guest's_Bader_charge_e": 1.87, "cell's_moment_μB": 0, "film's_strain_energy_eV": 5.73, "atoms_within_3.6_Å_of_the_guest_xyz": "O 1.15 -1.68 0.30; O 0.60 1.68 -1.09; O -1.71 0.98 0.81; O -1.48 -0.36 -1.53; O 1.20 0.51 1.79; Hf -2.96 -0.58 -0.16; O -1.96 -2.22 0.59; O 3.05 -0.04 -0.63; Hf 2.75 -0.73 1.30; La 0.87 2.82 1.32; La 0.32 -3.09 -1.31; Hf 2.57 1.66 -1.67; La -0.82 1.25 -3.24"}, "highest_top": {"distance_from_the_lowest_site_Å": 10.1, "film's_bonds_changed_since_then": {"broken": {"La–O": 4}, "made": {"Hf–O": 1, "La–O": 4}}, "neighbours_Å": "O 1.96, O 1.99, O 2.16, O 2.19", "guest's_Bader_charge_e": 1.81, "cell's_moment_μB": 0, "film's_strain_energy_eV": 6.64, "atoms_within_3.6_Å_of_the_guest_xyz": "O 1.42 0.43 -1.28; O -1.34 -0.63 1.32; O 0.29 1.82 1.12; O -0.63 -1.89 -0.90; O -2.46 0.98 -1.18; La 2.07 0.67 2.26; La 0.03 -0.66 -3.10; O 1.80 -1.66 2.03; La -2.34 1.89 1.10; Hf -2.19 -2.39 0.39"}, "hops": [{"top_eV": 2.0, "neighbours_at_the_top_Å": "O 2.01, O 2.10, O 2.13, O 2.14", "next_site_eV": 1.05, "neighbours_there_Å": "O 2.05, O 2.11, O 2.13, O 2.15, O 2.32", "guest_moves_Å": 3.6, "film's_largest_move_Å": 2.1, "lesser_sites_passed": 3}, {"top_eV": 1.72, "neighbours_at_the_top_Å": "O 1.94, O 1.99, O 2.05, O 2.52", "next_site_eV": 0.44, "neighbours_there_Å": "O 2.04, O 2.04, O 2.10, O 2.28, O 2.31, La 3.35", "guest_moves_Å": 2.6, "film's_largest_move_Å": 1.8, "lesser_sites_passed": 1}, {"top_eV": 1.36, "neighbours_at_the_top_Å": "O 2.01, O 2.03, O 2.08, O 2.19, O 2.64", "next_site_eV": 0.73, "neighbours_there_Å": "O 2.05, O 2.08, O 2.08, O 2.08, O 2.28", "guest_moves_Å": 2.6, "film's_largest_move_Å": 1.4, "lesser_sites_passed": 1}, {"top_eV": 2.12, "top_is": "the highest point of a pull or a band, as no saddle converged", "neighbours_at_the_top_Å": "O 2.04, O 2.08, O 2.10, O 2.23, O 2.54, O 2.57", "next_site_eV": 0.94, "neighbours_there_Å": "O 2.06, O 2.07, O 2.10, O 2.13", "guest_moves_Å": 2.7, "film's_largest_move_Å": 1.2, "lesser_sites_passed": 1}, {"top_eV": 2.05, "neighbours_at_the_top_Å": "O 2.03, O 2.06, O 2.12, O 2.18, O 2.62", "next_site_eV": 1.71, "neighbours_there_Å": "O 2.02, O 2.08, O 2.12, O 2.17, O 2.23", "guest_moves_Å": 2.0, "film's_largest_move_Å": 0.8}, {"top_eV": 2.39, "neighbours_at_the_top_Å": "O 1.96, O 1.99, O 2.16, O 2.19", "next_site_eV": 1.6, "neighbours_there_Å": "O 2.01, O 2.03, O 2.11, O 2.22, O 2.25", "guest_moves_Å": 1.5, "film's_largest_move_Å": 1.0}], "film's_bonds_changed_at_the_end": {"broken": {"La–O": 6}, "made": {"Hf–O": 1, "La–O": 6}}, "lasting_change_in_the_film_eV": 0.0}}, "cell 2": {"search": "14 paths that a learned potential proposed, 300 pulls and 12 bands met 229 sites and 57 converged saddles, in 20,160 force calls, of which the last 5,207 gained little or nothing. It had gone on from a lower site that was found after it first ended.", "barrier_eV": {"r²SCAN": 3.64, "r²SCAN+rVV10": 3.65, "PBEsol": 3.34, "HSE06": 3.69, "DD-PBE0": 3.7}, "r²SCAN": {"lowest_site": {"film's_bonds_changed": {"broken": {"Hf–O": 1, "La–O": 8}, "made": {"Hf–O": 3, "La–O": 8}}, "neighbours_Å": "O 2.08, O 2.12, O 2.14, O 2.17, O 2.21", "guest's_Bader_charge_e": 1.87, "cell's_moment_μB": 0, "film's_strain_energy_eV": 4.93, "atoms_within_3.6_Å_of_the_guest_xyz": "O -1.74 -0.33 -1.09; O 1.13 -1.58 -0.86; O 1.13 1.71 -0.63; O -0.59 1.22 1.69; O -0.23 -1.67 1.43; La -2.93 0.54 1.07; La 2.41 -0.01 -2.13; O -2.18 2.24 -0.76; Hf 0.59 -3.18 0.36; La 0.61 -0.17 3.27; O 0.49 0.79 -3.38; O 2.74 -0.61 2.21"}, "highest_top": {"distance_from_the_lowest_site_Å": 9.1, "film's_bonds_changed_since_then": {"broken": {"Hf–O": 1, "La–O": 5}, "made": {"Hf–O": 1, "La–O": 5}}, "neighbours_Å": "O 2.01, O 2.07, O 2.10, O 2.12", "guest's_Bader_charge_e": 1.76, "cell's_moment_μB": 0, "lowest_empty_level": {"over_the_film's_valence_edge_eV": 2.19, "share_on_the_guest": 0.36}, "film's_strain_energy_eV": 5.44, "atoms_within_3.6_Å_of_the_guest_xyz": "O 1.90 0.50 0.40; O -2.05 -0.21 -0.19; O -0.58 1.70 1.08; O 0.35 -0.52 -2.02; Hf -1.73 -0.31 -2.28; O -0.92 1.85 -2.05; Hf 1.23 1.58 2.25; O 0.15 -0.09 3.15; La 1.64 1.90 -1.95; O -0.39 -3.15 0.62; Hf -2.71 1.51 1.14; La -1.69 -1.79 2.22; La 0.76 -2.96 -1.62; O 2.77 -2.03 -0.74"}, "hops": [{"top_eV": 1.76, "neighbours_at_the_top_Å": "O 2.06, O 2.10, O 2.10, O 2.10", "next_site_eV": 0.99, "neighbours_there_Å": "O 2.07, O 2.08, O 2.10, O 2.16", "guest_moves_Å": 2.4, "film's_largest_move_Å": 2.4, "lesser_sites_passed": 4}, {"top_eV": 2.39, "neighbours_at_the_top_Å": "O 2.03, O 2.07, O 2.11, O 2.20", "next_site_eV": 1.17, "neighbours_there_Å": "O 2.07, O 2.09, O 2.14, O 2.16, O 2.20", "guest_moves_Å": 2.3, "film's_largest_move_Å": 2.1, "lesser_sites_passed": 1}, {"top_eV": 3.48, "neighbours_at_the_top_Å": "O 1.98, O 2.09, O 2.10, O 2.13, O 2.55, O 2.66", "next_site_eV": 0.42, "neighbours_there_Å": "O 2.05, O 2.06, O 2.17, O 2.22, O 2.24", "guest_moves_Å": 5.1, "film's_largest_move_Å": 2.1, "lesser_sites_passed": 8}, {"top_eV": 0.94, "neighbours_at_the_top_Å": "O 2.08, O 2.08, O 2.15, O 2.27, O 2.35", "next_site_eV": 0.33, "neighbours_there_Å": "O 2.08, O 2.15, O 2.19, O 2.19, O 2.23", "guest_moves_Å": 1.7, "film's_largest_move_Å": 1.4, "lesser_sites_passed": 3}, {"top_eV": 3.64, "neighbours_at_the_top_Å": "O 2.01, O 2.07, O 2.10, O 2.12", "next_site_eV": 2.55, "neighbours_there_Å": "O 2.06, O 2.17, O 2.18, O 2.20, O 2.23", "guest_moves_Å": 4.6, "film's_largest_move_Å": 2.5, "lesser_sites_passed": 6}, {"top_eV": 2.92, "neighbours_at_the_top_Å": "O 2.07, O 2.11, O 2.15, O 2.25, O 2.56, La 3.25", "next_site_eV": 2.12, "neighbours_there_Å": "O 2.14, O 2.15, O 2.18, O 2.26, O 2.28, O 2.42", "guest_moves_Å": 1.3, "film's_largest_move_Å": 1.1}], "film's_bonds_changed_at_the_end": {"broken": {"Hf–O": 2, "La–O": 6}, "made": {"Hf–O": 2, "La–O": 6}}, "lasting_change_in_the_film_eV": 0.03}}}, "doubts": ["Some of these results are doubtful; see the notes after them."], "notes_on_the_results": {"doubts": ["In cell 2 the guest leaves the film damaged, so a lower way probably exists, which may be a collective one."]}, "run_times": ["further relaxations at one charge, in r²SCAN at the searches' cutoff, in our DFT code, 2 runs (111 atoms): 112 to 115 s each on one H100.", "a stretch of the search for hops, in r²SCAN at the searches' cutoff, in our DFT code, 6 runs (111 atoms): 397 to 940 s each on one H100.", "searches for saddles and their ends with a learned potential, and not DFT, 6 runs (111 atoms): 505 to 624 s each on one shared H100.", "saddles from proposed paths, in r²SCAN at the searches' cutoff, in our DFT code, 3 runs (111 atoms): 94 to 295 s each on one H100.", "bands that could complete a lower chain, in r²SCAN at the searches' cutoff, in our DFT code, 2 runs (111 atoms): 40 to 41 s each on one H100.", "single points in r²SCAN, with the search for lower states, in our DFT code, 8 runs (110 to 111 atoms): 234 to 1,138 s each on 8 vCPUs (AMD EPYC 9755).", "single points in r²SCAN, then r²SCAN+rVV10, then PBEsol, with the search for lower states, in our DFT code, 5 runs (111 atoms): 204 to 349 s each on 8 vCPUs (AMD EPYC 9755).", "single points in HSE06, then DD-PBE0, with the search for lower states, in our DFT code, 5 runs (111 atoms): 19 to 34 s each on one H100.", "relaxations of the film with the guest taken out, in r²SCAN at the searches' cutoff, in our DFT code, 3 runs (110 atoms): 417 to 1,292 s each on 4 vCPUs (AMD EPYC 9755)."]}